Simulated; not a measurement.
{"formula": "La2As", "space_group": "I4/mmm", "property": "magnetic ground state among collinear orders", "method": {"name": "r²SCAN+rVV10", "program": "dft", "known_error": "On metals with no moment on V to Ni or in an f shell in our tests, it told rightly whether a magnet has a net moment or is an antiferromagnet in 4 of 7, gave moments to 7 of 18 that have no magnetic order, and made weak magnets' moments several times too large. Its competing phases and elements may have used any of our builds. Put on one zero, their energies agreed within 0.13 meV per atom in nine of ten, but about one magnetic run in fifty ended in another state."}, "notes": ["The moments are spins alone, and a site's is that within a sphere whose radius is about 0.4 of its atom's shortest bond.", "A label such as La1 counts that element's sites, in the structure's order."], "caution": "Some of these results are doubtful; see the notes after them.", "values": {"magnetic_order": "ferromagnetic", "kind_of_order_is_decided_in_this_method": false, "net_moment_μB_per_formula_unit": 0.74, "magnetisation_T": 0.1, "site_moments_μB": {"La1": 0.12, "La2": 0.21}, "spin_polarisation_at_fermi_level_percent": -4, "list_of_orders": [{"order": "spins opposed in all of the La2–La2 pairs at 6.41 Å", "energy_meV_per_magnetic_atom": -1.1}, {"order": "parallel spins", "energy_meV_per_magnetic_atom": 0}, {"order": "no moments", "energy_meV_per_magnetic_atom": 18.2}]}, "structure": {"cell": {"a": 4.41, "c": 17.6}, "sites": [["La", "4c", 0, 0.5, 0], ["La", "4e", 0, 0, 0.182], ["As", "4e", 0, 0, 0.3642]], "relaxed_in": "r²SCAN+rVV10", "starting_structure": "a calculated one from the Alexandria database"}, "ground_state": {"method": "r²SCAN+rVV10", "program": "dft", "energy_above_hull_meV_per_atom": 38}, "notes_on_the_results": {"notes": ["By their coarse meshes of k-points, the list's energies can be several meV off.", "The polarisation is averaged over about 0.1 eV, and is negative since it favours the minority spin.", "The magnetic order is undecided, since the lowest states are too close to rank with confidence. One of them has opposed spins and no net moment, and the values are for another. DFT often gives a metal weak moments that the real one lacks, so this one's may not be real.", "This is the lowest state found from nine collinear starts. The list's distances and energies, per La, are from rougher runs with fewer k-points, on the structure relaxed from parallel spins. With the full k-points, and relaxed only where that promised a gain, the best other state lies 2.3 meV per La higher."]}}